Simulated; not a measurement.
{"formula": "NaYbAs2O7", "space_group": "C2", "property": "band gap", "method": {"name": "HSE06, without phonons or spin–orbit coupling", "program": "dft", "known_error": "We have no test on such magnets, and in our tests on 44 magnetic insulators of 3d metals HSE06 missed the measured gap by 0.7 eV on average."}, "notes": ["Spin–orbit coupling, which is left out, splits a partly filled f shell, and may change this gap markedly.", "Coordinates of k are in the reciprocal axes of the conventional cell.", "The remaining notes are on the crystal's structure and ground state.", "r²SCAN binds trivalent Yb too weakly, by about 0.6 eV for each Yb atom beyond its usual error, and divalent YbCl₂ by 0.4, in our tests against measurement. It also puts Yb's filled 4f levels too high, which narrows the gap of a compound of divalent Yb or closes it.", "r²SCAN can choose the wrong magnetic order, or give one to a crystal that really has none."], "caution": "The crystal's structure or ground state is in some doubt; see the notes after the results.", "structure": {"cell": {"a": 7.065, "b": 9.067, "c": 4.939, "beta": 102.31}, "sites": [["Na", "2a", 0, 0, 0], ["Yb", "2a", 0, 0.6154, 0], ["As", "4c", 0.2132, 0.2869, 0.4152], ["O", "2b", 0, 0.2192, 0.5], ["O", "4c", 0.1263, 0.7992, 0.2847], ["O", "4c", 0.1759, 0.4484, 0.2529], ["O", "4c", 0.244, 0.6507, 0.7919]], "relaxed_in": "r²SCAN", "starting_structure": "a calculated one from the Alexandria database"}, "values": {"band_gap_eV": 5.21, "gap_type": "direct", "valence_top_at": "zone-boundary point k = (0, 0, 0.5)", "conduction_bottom_at": "zone-boundary point k = (0, 0, 0.5)", "least_direct_gap_eV": 5.21, "band_gap_with_spin_orbit_eV": null}, "ground_state": {"method": "r²SCAN", "program": "dft", "energy_above_hull_meV_per_atom": 4, "band_gap_eV": 0.98, "band_gap_with_spin_orbit_eV": 0.79, "magnetic_order": "ferromagnetic", "kind_of_order_is_decided_in_this_method": false}, "notes_on_the_results": {"notes": ["Both edges belong to the minority spin.", "HSE06 with spin–orbit coupling isn't set up here for magnets. The change that the coupling makes in r²SCAN would leave a gap of 5.01 eV, but what it does to this partly filled shell there needn't hold in HSE06.", "The remaining notes are on the crystal's structure and ground state.", "The magnetic order is undecided, since the lowest states are too close to rank with confidence.", "The gap depends on the order: in r²SCAN and on the same k-points, another state, with opposed spins and no net moment, has a gap that is 0.06 eV wider."]}, "run_times": {"this_property": ["HSE06 single point with band energies (11 atoms, 54 k-points, bands at 5 k-points, spin-polarised): 4.5 min on 16 vCPUs (Intel Xeon)."]}}